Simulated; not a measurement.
{"material": "Ta₂AlC on ZnO(10-10)", "family": "contacts to zinc oxide and gallium oxide", "design": {"semiconductor": "ZnO", "face": "(10-10)", "contact": "Ta2AlC"}, "name": "Ta₂AlC on ZnO(10-10)", "semiconductor": "ZnO", "semiconductor_face": "(10-10)", "contact": "Ta2AlC", "contact_structure": "MAX phase", "contact_space_group": "P6_3/mmc", "spin": "none, so any magnetic order is left out", "terminating_element": null, "segregated_element": null, "method": "Periodic cells of alternating semiconductor and contact, each with two interfaces and its own orientation of the contact, which takes the strain. The learned potential PET-MAD chose each cell's endings and arrangement. Our DFT code then relaxed all but the semiconductor's middle in r²SCAN (PAW, 480 eV). A barrier joins r²SCAN's Fermi level to the bulk's HSE06 band edges through the electrostatic potential in that middle, with spin–orbit coupling in the valence edge. It and the interface energy are means of the cell's two interfaces. The interface energy is against the bulk semiconductor and the strained contact, whose strain energy is the learned potential's, at the chemical potentials given, which are in the middle of any range that is left free, and against the pure element for any added atoms. That with no reservoir has each cell at the potentials that favour it least, of those that the two crystals allow. A relaxation has settled once its forces are under 0.12 eV/Å and the next step promises under 0.03 eV, or once they are under 0.35 eV/Å and two steps have gained under 0.03 eV.", "check_against_measurements": {"summary": "This method failed its comparison with measurements on such contacts. Against published electron barriers of 28 contacts on ZnO and β-Ga₂O₃, it was 0.57 eV off (root mean square), and 0.28 eV too low on average. The difference between two contacts was 0.75 eV off, which is worse than the 0.25 eV of predicting none, as it makes barriers vary with the metal far more than measured ones do. Compounds and interface energies are unchecked. That comparison came before the search was made to favour stoichiometric faces, and a rerun of most of its cases was still worse than predicting none. The calculated gaps of ZnO and β-Ga₂O₃ are only 2.50 and 4.19 eV, against a measured 3.35 (as quoted in Allen's thesis, University of Canterbury, 2008) and 4.88 (as quoted by Mock et al., Physical Review B 96, 245205, 2017), so hole barriers are probably too low. So these values are this method's, and aren't known to be a real contact's.", "properties": {}}, "notes": ["every interface is clean and at 0 K; the search lets the outer 3 to 4 Å of each crystal mix, which for a reactive metal can take up most or all of the contact, as that may be only 11 Å thick", "the search is short and can miss the lowest arrangement, and the barriers have no image lowering or band bending", "the k-mesh is shifted to leave out the zone's centre, so states at a band's very edge aren't sampled; a negative barrier means that the Fermi level lies in the band, and its size is rough", "VASP supplied the band edges' small steps from the k-mesh to the true extrema, and the spin–orbit shift", "in choosing the cells, any more or less O than a stoichiometric face has was priced at whichever end of the semiconductor's range of chemical potentials favours it least"], "caution": "Some of these results are doubtful; see the notes after them.", "electron_barrier_eV": -0.29, "hole_barrier_eV": 2.79, "hse06_band_gap_eV": 2.5, "interface_energy_J_per_m2": -2.24, "interface_energy_with_no_reservoir_J_per_m2": -0.11, "values_are": "means over the cells", "cells_without_a_result": 0, "barrier_standard_error_eV": 0.32, "barrier_standard_error_is": "from the difference between a cell's two interfaces", "chemical_potentials_against_the_elements_eV": {"Zn": -1.64, "O": -1.64, "Ta": -0.41, "Al": -0.83, "C": -0.83}, "cells": [{"contact_face": "(0001)", "contact_strains_percent": [5.3, -1.9], "area_angstrom2": 33.8, "formula": "C12Al11O38Ta24Zn33", "electron_barrier_eV": -0.29, "hole_barrier_eV": 2.79, "interface_energy_J_per_m2": -2.24, "rough_electron_barriers_at_the_semiconductors_upper_and_lower_faces_from_the_field_in_its_middle_eV": [0.03, -0.61], "k_mesh": [6, 6, 1], "largest_force_eV_per_angstrom": 0.1, "relaxation_settled": true, "thickest_mixed_layer_angstrom": 0.2, "contact_atoms": 47, "contact_atoms_over_3.6_angstrom_from_the_semiconductors": 32, "structure_from_the_learned_potential": {"lattice_angstrom": [[3.239, 5.226, 0.0], [-3.239, 5.226, 0.0], [-1.625, 0.177, 44.227]], "species": ["Ta", "Ta", "Ta", "Ta", "Al", "O", "O", "O", "Al", "Al", "O", "O", "Zn", "Zn", "O", "Zn", "O", "Zn", "O", "O", "Zn", "Zn", "O", "O", "Zn", "Zn", "Zn", "O", "Zn", "O", "Zn", "O", "Zn", "O", "Zn", "O", "Zn", "O", "Zn", "O", "Zn", "O", "Zn", "O", "Zn", "O", "Zn", "O", "Zn", "O", "Zn", "O", "Zn", "O", "Zn", "O", "Zn", "O", "Zn", "Zn", "O", "O", "O", "Zn", "Zn", "O", "Zn", "O", "O", "Zn", "O", "O", "Zn", "Zn", "Zn", "O", "O", "O", "Ta", "Ta", "Ta", "Ta", "C", "C", "C", "C", "Ta", "Ta", "Ta", "Ta", "Al", "Al", "Al", "Al", "Ta", "Ta", "Ta", "Ta", "C", "C", "C", "C", "Ta", "Ta", "Ta", "Ta", "Al", "Al", "Al", "Al", "Ta", "Ta", "Ta", "Ta", "C", "C", "C", "C"], "cartesian_positions_angstrom": [[1.614, 4.999, -14.456], [-1.606, 4.997, -14.456], [0.005, 7.596, -14.448], [0.005, 2.419, -14.373], [0.003, 0.72, -12.441], [0.001, 7.674, -12.357], [1.78, 4.942, -12.17], [-1.777, 4.938, -12.167], [1.588, 3.11, -12.142], [-1.587, 3.106, -12.136], [1.557, 3.096, -10.296], [-1.561, 3.094, -10.291], [1.564, 5.1, -10.124], [-1.569, 5.097, -10.12], [-0.002, 0.499, -9.37], [-0.004, 7.771, -9.375], [-0.001, 5.799, -9.307], [-0.001, 2.47, -9.27], [-0.001, 8.403, -7.529], [-0.0, 3.194, -7.483], [-0.002, 10.373, -7.403], [-0.001, 5.168, -7.381], [-1.629, 5.823, -6.546], [1.626, 5.824, -6.546], [1.609, 7.801, -6.522], [-1.611, 7.801, -6.522], [1.62, 5.221, -4.63], [1.621, 3.243, -4.698], [-1.621, 5.221, -4.63], [-1.621, 3.243, -4.698], [0.0, 2.62, -3.74], [0.0, 0.64, -3.74], [0.0, 7.846, -3.74], [0.0, 5.866, -3.74], [0.0, 0.008, -1.87], [0.0, 8.479, -1.87], [0.0, 5.233, -1.87], [0.0, 3.253, -1.87], [1.619, 2.62, -0.935], [-1.619, 5.866, -0.935], [-1.619, 2.62, -0.935], [1.619, 5.866, -0.935], [-1.619, 5.233, 0.935], [-1.619, 3.253, 0.935], [1.619, 5.233, 0.935], [1.619, 3.253, 0.935], [0.0, 7.846, 1.87], [0.0, 5.866, 1.87], [0.0, 2.62, 1.87], [0.0, 0.64, 1.87], [0.0, 5.233, 3.74], [0.0, 3.253, 3.74], [0.0, 0.008, 3.74], [0.0, 8.479, 3.74], [-1.62, 2.62, 4.663], [1.629, 5.866, 4.664], [1.62, 2.62, 4.663], [-1.63, 5.866, 4.664], [1.667, 5.199, 6.493], [-1.667, 5.199, 6.493], [1.608, 3.221, 6.574], [-1.605, 3.221, 6.573], [-0.0, 5.889, 7.29], [0.001, 2.506, 7.453], [0.002, 7.86, 7.497], [0.0, 0.543, 7.556], [0.002, 5.051, 8.968], [0.002, 3.122, 9.404], [0.003, 8.43, 9.43], [0.002, 10.407, 9.498], [1.465, 5.755, 10.148], [-1.462, 5.758, 10.148], [-1.603, 7.719, 10.285], [1.608, 7.716, 10.285], [0.002, 5.357, 11.461], [-1.617, 7.88, 12.356], [1.619, 7.88, 12.355], [-3.238, 5.264, 12.491], [-0.002, 8.717, 13.549], [-0.002, 3.526, 13.559], [1.639, 6.11, 13.574], [-1.634, 6.107, 13.576], [0.001, 1.743, 14.768], [1.626, 4.34, 14.795], [-1.627, 4.339, 14.797], [0.0, 6.954, 14.801], [-0.001, 5.192, 15.973], [-0.002, 10.414, 15.982], [-1.611, 7.808, 15.983], [1.606, 7.809, 15.984], [1.61, 6.027, 18.209], [-0.008, 8.642, 18.21], [-0.007, 3.41, 18.208], [-1.625, 6.027, 18.209], [1.615, 7.794, 20.419], [-0.004, 10.408, 20.419], [-0.004, 5.181, 20.42], [-1.624, 7.794, 20.419], [-0.002, 6.941, 21.648], [1.618, 4.328, 21.648], [-1.621, 4.328, 21.648], [-0.002, 1.715, 21.648], [1.617, 6.087, 22.881], [-0.003, 8.7, 22.88], [-0.003, 3.474, 22.881], [-1.622, 6.087, 22.882], [1.613, 7.856, 25.096], [-0.005, 10.469, 25.098], [-0.007, 5.243, 25.098], [-1.626, 7.856, 25.098], [1.616, 6.09, 27.323], [0.004, 8.69, 27.321], [-0.011, 3.465, 27.321], [-1.622, 6.078, 27.3], [0.001, 6.931, 28.542], [1.617, 4.322, 28.551], [-1.622, 4.334, 28.535], [-0.003, 1.705, 28.543]]}, "structure_relaxed_in_r2scan": {"lattice_angstrom": [[3.239, 5.226, 0.0], [-3.239, 5.226, 0.0], [-1.624, 0.107, 44.238]], "species": ["Ta", "Ta", "Ta", "Ta", "Al", "O", "O", "O", "Al", "Al", "O", "O", "Zn", "Zn", "O", "Zn", "O", "Zn", "O", "O", "Zn", "Zn", "O", "O", "Zn", "Zn", "Zn", "O", "Zn", "O", "Zn", "O", "Zn", "O", "Zn", "O", "Zn", "O", "Zn", "O", "Zn", "O", "Zn", "O", "Zn", "O", "Zn", "O", "Zn", "O", "Zn", "O", "Zn", "O", "Zn", "O", "Zn", "O", "Zn", "Zn", "O", "O", "O", "Zn", "Zn", "O", "Zn", "O", "O", "Zn", "O", "O", "Zn", "Zn", "Zn", "O", "O", "O", "Ta", "Ta", "Ta", "Ta", "C", "C", "C", "C", "Ta", "Ta", "Ta", "Ta", "Al", "Al", "Al", "Al", "Ta", "Ta", "Ta", "Ta", "C", "C", "C", "C", "Ta", "Ta", "Ta", "Ta", "Al", "Al", "Al", "Al", "Ta", "Ta", "Ta", "Ta", "C", "C", "C", "C"], "cartesian_positions_angstrom": [[1.591, 5.083, -14.505], [-1.587, 5.085, -14.506], [0.001, 7.639, -14.469], [-0.002, 2.476, -14.413], [0.0, 0.753, -12.496], [0.001, 7.776, -12.404], [1.797, 5.006, -12.127], [-1.796, 5.005, -12.127], [1.584, 3.181, -12.19], [-1.582, 3.18, -12.188], [1.551, 3.08, -10.342], [-1.552, 3.081, -10.34], [1.568, 5.092, -10.124], [-1.569, 5.092, -10.124], [-0.0, 0.49, -9.351], [-0.001, 7.767, -9.415], [-0.0, 5.795, -9.3], [0.0, 2.461, -9.296], [-0.0, 8.395, -7.547], [-0.0, 3.185, -7.495], [-0.0, 10.364, -7.412], [-0.0, 5.161, -7.391], [-1.628, 5.819, -6.54], [1.627, 5.819, -6.54], [1.609, 7.798, -6.536], [-1.609, 7.797, -6.536], [1.621, 5.218, -4.642], [1.621, 3.239, -4.693], [-1.621, 5.218, -4.642], [-1.621, 3.239, -4.693], [0.0, 2.62, -3.74], [0.0, 0.64, -3.74], [0.0, 7.846, -3.74], [0.0, 5.866, -3.74], [0.0, 0.008, -1.87], [0.0, 8.479, -1.87], [0.0, 5.233, -1.87], [0.0, 3.253, -1.87], [1.619, 2.62, -0.935], [-1.619, 5.866, -0.935], [-1.619, 2.62, -0.935], [1.619, 5.866, -0.935], [-1.619, 5.233, 0.935], [-1.619, 3.253, 0.935], [1.619, 5.233, 0.935], [1.619, 3.253, 0.935], [0.0, 7.846, 1.87], [0.0, 5.866, 1.87], [0.0, 2.62, 1.87], [0.0, 0.64, 1.87], [0.0, 5.233, 3.74], [0.0, 3.253, 3.74], [0.0, 0.008, 3.74], [0.0, 8.479, 3.74], [-1.62, 2.619, 4.674], [1.63, 5.866, 4.658], [1.62, 2.619, 4.674], [-1.63, 5.866, 4.658], [1.668, 5.2, 6.499], [-1.668, 5.199, 6.499], [1.602, 3.22, 6.575], [-1.602, 3.219, 6.575], [-0.0, 5.895, 7.273], [0.0, 2.485, 7.468], [-0.0, 7.863, 7.514], [0.0, 0.529, 7.557], [-0.0, 5.039, 8.955], [0.0, 3.11, 9.395], [-0.001, 8.428, 9.431], [-0.0, 10.403, 9.557], [1.441, 5.748, 10.131], [-1.442, 5.748, 10.133], [-1.606, 7.705, 10.29], [1.605, 7.704, 10.286], [0.0, 5.34, 11.477], [-1.627, 7.892, 12.319], [1.623, 7.89, 12.314], [-3.238, 5.266, 12.433], [0.001, 8.732, 13.56], [-0.005, 3.488, 13.554], [1.662, 6.127, 13.578], [-1.666, 6.127, 13.58], [-0.0, 1.728, 14.785], [1.611, 4.341, 14.763], [-1.616, 4.342, 14.768], [-0.004, 6.958, 14.754], [-0.002, 5.206, 15.96], [-0.001, 10.395, 15.962], [-1.62, 7.805, 15.961], [1.612, 7.8, 15.958], [1.626, 6.02, 18.226], [0.004, 8.612, 18.224], [-0.01, 3.407, 18.218], [-1.632, 6.019, 18.224], [1.615, 7.795, 20.449], [-0.004, 10.408, 20.451], [-0.001, 5.182, 20.456], [-1.624, 7.798, 20.444], [-0.012, 6.964, 21.653], [1.617, 4.353, 21.662], [-1.622, 4.355, 21.656], [0.005, 1.738, 21.658], [1.616, 6.141, 22.866], [-0.002, 8.742, 22.863], [-0.002, 3.517, 22.87], [-1.621, 6.131, 22.881], [1.619, 7.932, 25.104], [-0.019, 10.516, 25.092], [0.011, 5.293, 25.094], [-1.624, 7.92, 25.104], [1.618, 6.111, 27.341], [-0.01, 8.723, 27.336], [-0.001, 3.495, 27.342], [-1.62, 6.099, 27.282], [-0.025, 6.937, 28.512], [1.616, 4.34, 28.602], [-1.624, 4.346, 28.52], [0.019, 1.713, 28.518]]}}], "notes_on_the_results": {"notes": ["in cell 1 the two interfaces together hold much more O than the semiconductor's formula gives, as the search could add and remove atoms; a real contact with less O to draw on could have another barrier", "at electron barriers under 0.37 eV the Fermi level is inside r²SCAN's own conduction band, whose electrons may hold the barrier up", "a negative interface energy may mean that the two crystals gain by reacting, or may come from where a free chemical potential was put in its range. The barrier is that of the arrangements found, and another search could give a different one", "the search could add or remove atoms at the chemical potentials given, as if from a reservoir, and the interface energy includes what that gained; had the two crystals been their only source, with pure elements left over, the same cells would give −0.11 J/m², or less if those elements reacted in turn"]}, "run_times": ["structure search with the learned potential PET-MAD (118 atoms): 445 s on 16 vCPUs (Intel Xeon).", "r²SCAN relaxation in our DFT code (118 atoms): 136 s on 16 vCPUs (AMD EPYC).", "r²SCAN single point in our DFT code (118 atoms): 832 s on 16 vCPUs (AMD EPYC)."]}